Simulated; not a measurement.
{"formula": "CdMnTeO6", "space_group": "P-31c", "property": "band gap", "method": {"name": "HSE06, without phonons or spin–orbit coupling, but for the values that name the coupling", "program": "dft", "known_error": "In our tests on 44 magnetic insulators of 3d metals, HSE06 missed the measured gap, mostly an edge of absorption, by 0.7 eV on average, and was usually too wide."}, "notes": ["The least direct gap is taken within one spin.", "HSE06's band edges were sought on its k-mesh, at points where the ground state's bands lie at or near their edges, and where its own levels pointed to a narrower gap. So a place that symmetry doesn't fix is usually taken from those bands, and is only rough.", "Excitations within a partly filled d shell can absorb light far below this gap.", "That is with the moments along c, and is only an estimate, since a magnet's band edges may be other states in the two methods.", "Coordinates of k are in the reciprocal axes of the conventional cell.", "The remaining notes are on the crystal's structure and ground state.", "r²SCAN+U can choose the wrong magnetic order, or give one to a crystal that really has none."], "caution": "The crystal's structure or ground state is in some doubt; see the notes after the results.", "values": {"band_gap_eV": 3.8, "gap_type": "indirect", "valence_top_at": "near k = (0.65, −0.3, 0.33)", "conduction_bottom_at": "near k = (0.23, 0.23, 0.47)", "least_direct_gap_eV": 3.87, "least_direct_gap_at": "near k = (0.5, −0.25, 0.47)", "band_gap_with_spin_orbit_eV": 3.8, "sizes_of_the_largest_moments_within_atomic_spheres_μB": {"Mn": 2.63}}, "structure": {"cell": {"a": 5.054, "c": 9.701}, "sites": [["Cd", "2b", 0, 0, 0], ["Mn", "2c", "1/3", "2/3", 0.25], ["Te", "2d", "2/3", "1/3", 0.25], ["O", "12i", 0.0038, 0.3716, 0.1415]], "relaxed_in": "r²SCAN+U (U = 1.7 eV on Mn)", "starting_structure": "a calculated one from the Alexandria database"}, "ground_state": {"method": "r²SCAN+U", "program": "dft", "energy_above_hull_meV_per_atom": 0, "band_gap_eV": 2.58, "band_gap_with_spin_orbit_eV": 2.58, "magnetic_order": "ferromagnetic", "kind_of_order_is_decided_in_this_method": false}, "notes_on_the_results": {"notes": ["At their nearest, the two edges' k-points lie 0.28 Å⁻¹ apart.", "Both edges belong to the majority spin.", "Spin–orbit coupling doesn't change the gap in r²SCAN+U on this structure, and so is taken not to change HSE06's.", "The remaining notes are on the crystal's structure and ground state.", "The magnetic order is undecided, since the lowest states are too close to rank with confidence.", "The gap depends on the order: in r²SCAN+U and on the same k-points, another state, with opposed spins and no net moment, has a gap that is 0.07 eV wider."]}, "run_times": {"this_property": ["HSE06 single point with band energies (18 atoms, 48 k-points, bands at 5 k-points, spin-polarised): 48 s on 16 vCPUs (Intel Xeon)."]}}